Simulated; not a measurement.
{"formula": "Al4CO4", "space_group": "Cmc2_1", "property": "Seebeck coefficient against doping and temperature", "of": {"carriers": "electrons"}, "method": {"name": "Boltzmann equation at a constant relaxation time, on r²SCAN's bands with spin–orbit coupling", "program": "The DFT code and BoltzTraP2 26.3.1", "known_error": "In our only tests with gaps over 1 eV in r²SCAN, on three oxides and TiCoSb, whose gaps reach 2.2 eV, it fell short of all 14 measured coefficients, typically by a third. Our checks add no k-points between the lines that a note describes, so a value can occasionally be off by several times what they show, above all where many bands cross near an edge, as in a supercell."}, "notes": ["Each mass is that of one parabolic band with as many electrons and the same conductivity or Seebeck coefficient.", "The values without an axis are for grains of all orientations side by side.", "While one sign of carrier conducts, the coefficient depends on how the relaxation time changes with energy, and not on its length. The second set of values has scattering in proportion to the density of states, which in doped crystals missed measurements by more, nearly always falling short, and sometimes had the wrong sign.", "The highest power factor is sought among the dopings of 10¹⁷ to 10²¹ per cm³ that give the coefficient the carriers' own sign, and leave the Fermi level within 0.5 eV of the gap.", "Doping only moves the Fermi level in the static crystal's bands, which is crude at 10²¹ per cm³. Phonon drag and polarons are left out, and whether the crystal can be so doped or so heated isn't calculated.", "The remaining notes are on the crystal's structure and ground state.", "The gap in r²SCAN is typically 20 to 30% too narrow, by our tests."], "structure": {"cell": {"a": 5.737, "b": 8.538, "c": 9.095}, "sites": [["Al", "4a", 0, 0.0619, 0], ["Al", "4a", 0, 0.3986, 0.0804], ["Al", "8b", 0.2288, 0.3359, 0.7904], ["C", "4a", 0, 0.1952, 0.1747], ["O", "4a", 0, 0.1952, 0.8448], ["O", "4a", 0, 0.4419, 0.7008], ["O", "8b", 0.2449, 0.0652, 0.4661]], "relaxed_in": "r²SCAN", "starting_structure": "a measured one from the Crystallography Open Database"}, "values": {"net_doping_per_cm3": [1e+18, 1e+19, 1e+20, 1e+21], "seebeck_coefficient_microvolt_per_K": {"300 K": [-375, -187, -56, null], "600 K": [-465, -271, -104, null], "900 K": [-519, -322, -144, null]}, "seebeck_coefficient_with_scattering_by_density_of_states_microvolt_per_K": {"300 K": [-330, -148, -34, null], "600 K": [-418, -225, -70, null], "900 K": [-469, -274, -101, null]}, "seebeck_coefficient_by_axis_microvolt_per_K": {"a": {"300 K": [-375, -187, -56, null], "600 K": [-465, -271, -105, null], "900 K": [-519, -323, -144, null]}, "b": {"300 K": [null, -187, -56, null], "600 K": [-465, -271, -104, null], "900 K": [-519, -322, -144, null]}, "c": {"300 K": [-375, null, -56, null], "600 K": [-465, -270, -104, null], "900 K": [-518, -322, -143, null]}}, "conductivity_over_relaxation_time_1e18_per_ohm_m_s": {"300 K": [0.07, 0.69, 6.5, null], "600 K": [0.068, 0.67, 6.4, null], "900 K": [0.066, 0.65, 6.3, null]}, "conductivity_over_relaxation_time_by_axis_1e18_per_ohm_m_s": {"a": {"300 K": [0.07, 0.7, 6.6, null], "600 K": [0.068, 0.68, 6.5, null], "900 K": [0.066, 0.66, 6.3, null]}, "b": {"300 K": [null, 0.68, 6.4, null], "600 K": [0.067, 0.66, 6.3, null], "900 K": [0.065, 0.64, 6.2, null]}, "c": {"300 K": [0.07, null, 6.6, null], "600 K": [0.068, 0.68, 6.5, null], "900 K": [0.066, 0.66, 6.3, null]}}, "fermi_level_above_the_conduction_band_bottom_eV": {"300 K": [-0.05, 0.03, 0.19, null], "600 K": [-0.15, -0.02, 0.18, null], "900 K": [-0.27, -0.09, 0.16, null]}, "conductivity_mass_in_electron_masses": {"300 K": [0.4, 0.41, 0.43, null], "600 K": [0.42, 0.42, 0.44, null], "900 K": [0.43, 0.43, 0.45, null]}, "seebeck_mass_in_electron_masses": {"300 K": [0.4, 0.4, 0.41, null], "600 K": [0.4, 0.4, 0.41, null], "900 K": [0.41, 0.41, 0.41, null]}, "highest_power_factor_over_relaxation_time_1e10_W_per_m_K2_s": {"300 K": null, "600 K": 7.2, "900 K": 13}, "doping_at_that_power_factor_per_cm3": {"300 K": null, "600 K": 6e+19, "900 K": 1e+20}, "seebeck_coefficient_at_that_power_factor_microvolt_per_K": {"300 K": null, "600 K": -135, "900 K": -136}, "gap_of_these_bands_eV": 4.34}, "ground_state": {"method": "r²SCAN", "program": "dft", "energy_above_hull_meV_per_atom": 0, "magnetic_order": "none"}, "notes_on_the_results": {"notes": ["The bands have a gap of 4.34 eV, against a gap of 4.34 eV without spin–orbit coupling.", "Within 0.3 eV of their bottom, the conduction bands have minima at Γ (one valley).", "The sums count the calculated bands' states within 1.2 eV of the band edges, with BoltzTraP2's limit on the Fermi function's argument (fd._FD_XMAX) set to 60. For the second set, our script finds the mean squared velocity at each energy in bins of 0.005 meV, on up to eight randomly shifted k-meshes.", "BoltzTraP2 interpolated the bands from 365 k-points that symmetry leaves distinct, and misses further points near the edges by about 1 meV. The crystal's lattice planes lie up to 9.1 Å apart, so each k-point near a band edge was put on a line of 12 across the zone, at right angles to those planes. As a check, the sums were repeated with lines of half as many, and with a Fourier series that is smoother from one line to the next, each time with other random shifts. That changes the given tables of Seebeck coefficients and conductivities by 5% or less, with a coefficient's size taken as at least 86 μV/K and at most 500. Any that it changes by over 5%, or doesn't give, is null, as is an axis's coefficient wherever its conductivity is. So is any mass or power factor that rests on one, or itself changes by over 10%, or whose best doping isn't settled.", "A Seebeck coefficient is also null where the Fermi level would lie over 0.5 eV beyond the gap, which wasn't calculated."]}, "run_times": {"this_property": ["r²SCAN+SOC single point with band energies, 5 runs (18 atoms, 48 k-points): from 18 s (bands at 29 k-points) to 2.6 min (bands at 129 k-points) on 16 vCPUs, summing to 7.6 min.", "BoltzTraP2, band interpolation and Boltzmann transport, 3 runs (18 atoms, 16 bands): from 19 s (365 irreducible k-points) to 21 s (239 irreducible k-points) on 4 vCPUs (AMD EPYC), summing to 60 s.", "BoltzTraP2, band interpolation and search for valleys (18 atoms, 16 bands, 113 irreducible k-points): 3 s on 4 vCPUs (AMD EPYC).", "Together these used 2.1 vCPU-hours."]}}